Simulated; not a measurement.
{"material": "BaSnO₃/Y₀.₅Bi₀.₅Al₀.₂₅Lu₀.₇₅O₃ on Y₀.₅Bi₀.₅Al₀.₂₅Lu₀.₇₅O₃(001)", "family": "junctions of perovskite oxides", "design": {"substrate": "Y0.5Bi0.5Al0.25Lu0.75O3", "face": "001", "first": "BaSnO3", "second": "Y0.5Bi0.5Al0.25Lu0.75O3"}, "junction": "BaSnO₃/Y₀.₅Bi₀.₅Al₀.₂₅Lu₀.₇₅O₃ on Y₀.₅Bi₀.₅Al₀.₂₅Lu₀.₇₅O₃(001)", "structure": "perovskite", "substrate": "Y₀.₅Bi₀.₅Al₀.₂₅Lu₀.₇₅O₃", "face": "(001)", "method": {"program": "dft", "version": "0.2.0 for most permittivities and relaxations of superlattices", "settings": "PAW at 520 eV. Each layer is relaxed in r²SCAN as a strained bulk crystal. Its band edges are those of a dielectric-dependent hybrid, which is PBE0 with its share of exact exchange set once to the inverse of the layer's electronic permittivity in r²SCAN. r²SCAN adds the shifts from a finer k-mesh and from spin–orbit coupling. The potentials at the atoms of an r²SCAN superlattice line up the two layers, whose middles are held while the interfaces relax, and the barriers are the mean of its two interfaces'."}, "check_against_measurements": {"summary": "The barrier for holes was compared with five measured junctions (Schafranek et al., 2011; Treske et al., 2015; Baniecki et al., 2017; Kim et al., 2019; Hoffmann et al., 2026), which are too few for a verdict. Two of the five are photoemission values that their authors think 0.3 and 0.4 eV too small, and two more junctions were left out since laboratories disagree. Its mean error was 0.58 eV in a value, more than the measured values' mean size of 0.34 eV, and 0.43 eV in a change between two junctions, which beats predicting no change (0.73 eV) only through one of the five. Two barriers calculated as 1.1 eV were measured as 0.16 and 0.30 eV, and one calculated as −0.54 eV as 0.15 eV. HSE06, which hadn't been chosen beforehand, did better on the same five, with 0.37 eV in a value and 0.16 eV in a change. The barrier for electrons did worse than predicting no change, with a mean error of 1.2 eV on six junctions, whose values were derived from valence offsets and gaps, or from tunnelling fits that their authors call underestimates (Kim et al., 2017 and 2019; Cho et al., 2021). Alloys and the gaps are unchecked.", "properties": {"barrier for holes": {"bar": "missed, with too few cases, an error in a change of 0.43 eV, against a bar of 0.35 and 0.73 for predicting no change, and an error in a value of 0.58 eV, against a bar of 0.17", "least_change_taken_as_resolved": "0.75 eV"}}, "failed": {"barrier for electrons": "an error in a change of 0.83 eV, against a bar of 0.13 and 0.27 for predicting no change"}}, "warnings": "An alloy is one small ordered cell, the interfaces are undoped, and the atoms don't vibrate. Whether a layer could be grown, or would relax its strain, separate or take another structure, is untested. Each bulk layer keeps a centre of inversion, so a ferroelectric is calculated unpolarised. The superlattice's free planes can polarise. In five junctions with a titanate, barring their moves in the plane changed the r²SCAN line-up by up to 0.05 eV. Relaxed in the DFT code's r²SCAN, eleven alloys' lattice constants lay from 0.1% below to 0.8% above the interpolated ones, so an alloy's strains can be out by that much. Two B cations in equal amounts are in rock-salt order, whose gap may be far from a random alloy's. The layers share an AO plane at one interface and a BO₂ plane at the other, and the barriers are the mean of the two. Those planes leave no charge even where the cations' valences differ, so any electron gas is left out.", "definitions": "The barrier for electrons is the second layer's conduction edge less the first's, and that for holes is the first's valence edge less the second's. Of the four methods, the last is the result, and the only one that the check against measurements speaks of. The substrate only sets the lattice in the plane. Strain is positive under tension, against a lattice that in an alloy is interpolated linearly between calculated ones.", "barriers_from_the_first_layer_into_the_second_eV": {"r²SCAN": {"electrons": 2.809, "holes": -1.299}, "HSE06": {"electrons": 2.85, "holes": -1.58}, "dielectric-dependent hybrid": {"electrons": 2.798, "holes": -1.728}, "that hybrid with spin–orbit coupling": {"electrons": 2.178, "holes": -1.755}}, "calculated_alignment": "staggered (type II)", "layers": [{"material": "BaSnO₃", "is_an_ordered_model_of_an_alloy": false, "strains_along_the_cell_vectors_in_the_plane_percent": [-2.64, -2.64], "principal_strains_in_the_plane_percent": [-2.64, -2.64], "strain_along_the_growth_percent": 2.0, "mean_bonds_A": {"Sn–O": 2.046}, "mean_B_O_B_angles_degrees": {"in the plane": 171.8, "across the plane": 179.9}, "electronic_permittivity_r2scan": 4.25, "share_of_exact_exchange": 0.235, "orbitals_of_the_edges_r2scan": {"valence": {"O 2p": 0.996}, "conduction": {"O 2s": 0.259, "O 2p": 0.051, "Sn 5s": 0.637, "Ba 5s": 0.008, "Ba 6s": 0.045}}, "gap_eV": {"r²SCAN": 2.077, "HSE06": 3.034, "dielectric-dependent hybrid": 3.61, "that hybrid with spin–orbit coupling": 3.617}, "structure_before_relaxing_A": {"symbols": ["O", "O", "O", "O", "O", "O", "O", "O", "O", "O", "O", "O", "Sn", "Sn", "Sn", "Sn", "Ba", "Ba", "Ba", "Ba"], "cell": [[5.688, 0.0, 0.0], [0.0, 5.688, 0.0], [0.0, 0.0, 8.395496]], "positions": [[1.2798, 1.5642, -0.209883], [4.1238, 1.2798, 0.209883], [1.5642, 4.4082, -0.209883], [4.4082, 4.1238, 0.209883], [0.284406, 0.0, 2.098874], [2.559594, 2.844, 2.098874], [1.5642, 1.2798, 4.407631], [4.4082, 1.5642, 3.987865], [1.2798, 4.1238, 4.407631], [4.1238, 4.4082, 3.987865], [-0.284406, 0.0, 6.296622], [3.128406, 2.844, 6.296622], [0.0, 0.0, 0.0], [2.844, 2.844, 0.0], [0.0, 0.0, 4.197748], [2.844, 2.844, 4.197748], [2.844, 0.0, 2.098874], [0.0, 2.844, 2.098874], [2.844, 0.0, 6.296622], [0.0, 2.844, 6.296622]]}, "structure_after_relaxing_A": {"symbols": ["O", "O", "O", "O", "O", "O", "O", "O", "O", "O", "O", "O", "Sn", "Sn", "Sn", "Sn", "Ba", "Ba", "Ba", "Ba"], "cell": [[5.688, 0.0, 0.0], [0.0, 5.688, 0.0], [0.0, -0.000782, 8.427653]], "positions": [[1.320671, 1.522544, 8.426444], [4.164671, 1.320674, 0.001209], [1.523329, 4.366544, 8.426444], [4.367329, 4.164674, 0.001209], [0.001804, -0.000196, 2.106913], [2.842196, 2.843804, 2.106913], [1.523329, 1.320283, 4.215036], [4.367329, 1.522935, 4.212617], [1.320671, 4.164283, 4.215036], [4.164671, 4.366935, 4.212617], [5.686196, -0.000587, 6.32074], [2.845804, 2.843413, 6.32074], [0.0, 0.0, 0.0], [2.844, 2.844, -0.0], [0.0, -0.000391, 4.213827], [2.844, 2.843609, 4.213827], [2.844325, -0.000196, 2.106913], [-0.000325, 2.843804, 2.106913], [2.843675, -0.000587, 6.32074], [0.000325, 2.843413, 6.32074]]}}, {"material": "Y₀.₅Bi₀.₅Al₀.₂₅Lu₀.₇₅O₃", "is_an_ordered_model_of_an_alloy": true, "strains_along_the_cell_vectors_in_the_plane_percent": [0.0, 0.0], "principal_strains_in_the_plane_percent": [0.0, 0.0], "strain_along_the_growth_percent": 0.75, "mean_bonds_A": {"Al–O": 1.989, "Lu–O": 2.202}, "mean_B_O_B_angles_degrees": {"in the plane": 140.6, "across the plane": 138.0}, "electronic_permittivity_r2scan": 4.87, "share_of_exact_exchange": 0.205, "orbitals_of_the_edges_r2scan": {"valence": {"O 2p": 0.786, "Lu 4f": 0.044, "Y 4d": 0.016, "Bi 6s": 0.138, "Bi 6p": 0.01}, "conduction": {"O 2s": 0.114, "O 2p": 0.167, "Al 3p": 0.03, "Lu 5s": 0.005, "Lu 6s": 0.018, "Lu 5d": 0.112, "Y 5s": 0.034, "Y 4d": 0.036, "Bi 6p": 0.478}}, "gap_eV": {"r²SCAN": 3.587, "HSE06": 4.304, "dielectric-dependent hybrid": 4.681, "that hybrid with spin–orbit coupling": 4.04}, "structure_before_relaxing_A": {"symbols": ["O", "O", "O", "O", "O", "O", "O", "O", "O", "O", "O", "O", "Al", "Lu", "Lu", "Lu", "Y", "Bi", "Y", "Bi"], "cell": [[5.688, 0.0, 0.0], [0.0, 5.688, 0.0], [0.0, 0.0, 8.044]], "positions": [[1.2798, 1.5642, -0.201101], [4.1238, 1.2798, 0.201101], [1.5642, 4.4082, -0.201101], [4.4082, 4.1238, 0.201101], [0.284398, 0.0, 2.011], [2.559602, 2.844, 2.011], [1.2798, 1.5642, 4.223101], [4.1238, 1.2798, 3.820899], [1.5642, 4.4082, 4.223101], [4.4082, 4.1238, 3.820899], [-0.284398, 0.0, 6.033], [3.128398, 2.844, 6.033], [0.0, 0.0, 0.0], [2.844, 2.844, 0.0], [0.0, 0.0, 4.022], [2.844, 2.844, 4.022], [2.844, 0.0, 2.011], [0.0, 2.844, 2.011], [2.844, 0.0, 6.033], [0.0, 2.844, 6.033]]}, "structure_after_relaxing_A": {"symbols": ["O", "O", "O", "O", "O", "O", "O", "O", "O", "O", "O", "O", "Al", "Lu", "Lu", "Lu", "Y", "Bi", "Y", "Bi"], "cell": [[5.688, 0.0, 0.0], [0.0, 5.688, 0.0], [-0.049691, -0.007874, 8.104105]], "positions": [[0.983743, 1.603486, 7.643948], [4.034513, 1.015207, 0.453754], [1.603797, 4.664919, 7.650351], [4.654567, 4.07664, 0.460156], [0.706877, 0.196613, 1.866447], [2.117463, 3.214052, 2.006954], [1.062466, 1.746234, 4.70575], [3.806793, 0.999379, 3.49109], [1.831517, 4.680747, 4.613015], [4.575843, 3.933891, 3.398355], [4.931432, -0.204488, 6.237658], [3.520846, 2.466073, 6.09715], [-0.0, -0.0, 0.0], [2.844, 2.844, 0.0], [-0.024845, -0.003937, 4.052052], [2.819155, 2.840063, 4.052052], [2.902143, -0.2645, 1.946815], [-0.076753, 2.619791, 1.912913], [2.736166, 0.256626, 6.15729], [0.027063, 3.060334, 6.191192]]}}], "superlattice": {"thicknesses_A": {"BaSnO₃": 23.2, "Y₀.₅Bi₀.₅Al₀.₂₅Lu₀.₇₅O₃": 26.3}, "atoms_held": [1, 3, 6, 8, 11, 14, 17, 20, 23, 26, 29, 31, 34, 36, 39, 42, 45, 48, 51, 53, 56, 59, 63, 66, 70, 73, 76, 79, 82, 85, 89, 92, 95, 98, 102, 105, 108, 111, 115, 118], "structure_before_relaxing_A": {"symbols": ["O", "O", "O", "O", "O", "O", "O", "O", "O", "O", "O", "O", "O", "O", "O", "O", "O", "O", "O", "O", "O", "O", "O", "O", "O", "O", "O", "O", "O", "O", "O", "O", "O", "Sn", "Sn", "Sn", "Sn", "Sn", "Sn", "Sn", "Sn", "Sn", "Sn", "Sn", "Ba", "Ba", "Ba", "Ba", "Ba", "Ba", "Ba", "Ba", "Ba", "Ba", "Ba", "O", "O", "O", "O", "O", "O", "O", "O", "O", "O", "O", "O", "O", "O", "O", "O", "O", "O", "O", "O", "O", "O", "O", "O", "O", "O", "O", "O", "O", "O", "O", "O", "O", "O", "O", "O", "O", "O", "O", "Al", "Al", "Al", "Lu", "Lu", "Lu", "Lu", "Lu", "Lu", "Lu", "Lu", "Lu", "Lu", "Y", "Y", "Y", "Bi", "Bi", "Bi", "Y", "Y", "Y", "Y", "Bi", "Bi", "Bi"], "cell": [[5.688, 0.0, 0.0], [0.0, 5.688, 0.0], [-0.161496, -0.027741, 49.514387]], "positions": [[1.159175, 1.495585, 49.513178], [1.320671, 1.522544, 8.426444], [1.320671, 1.521762, 16.854097], [4.164671, 1.319892, 8.428862], [4.164671, 1.31911, 16.856515], [1.361833, 4.339585, 49.513178], [1.523329, 4.366544, 8.426444], [1.523329, 4.365762, 16.854097], [4.367329, 4.163892, 8.428862], [4.367329, 4.16311, 16.856515], [0.001804, -0.000196, 2.106913], [0.001804, -0.000978, 10.534566], [0.001804, -0.00176, 18.962219], [2.842196, 2.843804, 2.106913], [2.842196, 2.843022, 10.534566], [2.842196, 2.84224, 18.962219], [1.523329, 1.320283, 4.215036], [1.523329, 1.319501, 12.642689], [1.523329, 1.318719, 21.070342], [4.367329, 1.522935, 4.212617], [4.367329, 1.522153, 12.64027], [4.367329, 1.521371, 21.067923], [1.320671, 4.164283, 4.215036], [1.320671, 4.163501, 12.642689], [1.320671, 4.162719, 21.070342], [4.164671, 4.366935, 4.212617], [4.164671, 4.366153, 12.64027], [4.164671, 4.365371, 21.067923], [-0.001804, -0.000587, 6.32074], [-0.001804, -0.001369, 14.748393], [2.845804, 2.843413, 6.32074], [2.845804, 2.842631, 14.748393], [2.845804, 2.841849, 23.176046], [0.0, 0.0, -0.0], [0.0, -0.000782, 8.427653], [0.0, -0.001564, 16.855306], [2.844, 2.843218, 8.427653], [2.844, 2.842436, 16.855306], [0.0, -0.000391, 4.213827], [0.0, -0.001173, 12.64148], [0.0, -0.001955, 21.069133], [2.844, 2.843609, 4.213827], [2.844, 2.842827, 12.64148], [2.844, 2.842045, 21.069133], [2.844325, -0.000196, 2.106913], [2.844325, -0.000978, 10.534566], [2.844325, -0.00176, 18.962219], [-0.000325, 2.843804, 2.106913], [-0.000325, 2.843022, 10.534566], [-0.000325, 2.84224, 18.962219], [2.843675, -0.000587, 6.32074], [2.843675, -0.001369, 14.748393], [0.000325, 2.843413, 6.32074], [0.000325, 2.842631, 14.748393], [0.000325, 2.841849, 23.176046], [1.021011, 1.607241, 24.741915], [0.97132, 1.599367, 32.84602], [0.921629, 1.591493, 40.950125], [4.02209, 1.011088, 25.655826], [3.972399, 1.003214, 33.759931], [3.922708, 0.99534, 41.864036], [4.034513, 1.015207, 0.453754], [1.641065, 4.668674, 24.748318], [1.591374, 4.6608, 32.852423], [1.541683, 4.652926, 40.956528], [4.642144, 4.072521, 25.662228], [4.592453, 4.064647, 33.766333], [4.542762, 4.056773, 41.870438], [4.654567, 4.07664, 0.460156], [0.694454, 0.192494, 27.068519], [0.644763, 0.18462, 35.172624], [0.595072, 0.176746, 43.276729], [2.10504, 3.209933, 27.209026], [2.055349, 3.202059, 35.313131], [2.005658, 3.194185, 43.417236], [1.050043, 1.742115, 29.907822], [1.000352, 1.734241, 38.011927], [0.950661, 1.726367, 46.116032], [3.79437, 0.99526, 28.693162], [3.744679, 0.987386, 36.797267], [3.694988, 0.979512, 44.901372], [1.819094, 4.676628, 29.815087], [1.769403, 4.668754, 37.919192], [1.719712, 4.66088, 46.023297], [4.56342, 3.929772, 28.600427], [4.513729, 3.921898, 36.704532], [4.464038, 3.914024, 44.808637], [4.9687, 5.487267, 23.335625], [4.919009, 5.479393, 31.43973], [4.869318, 5.471519, 39.543835], [4.819627, 5.463645, 47.64794], [3.508423, 2.461954, 31.299222], [3.458732, 2.45408, 39.403327], [3.409041, 2.446206, 47.507432], [-0.012423, -0.004119, 25.202072], [-0.062114, -0.011993, 33.306177], [-0.111805, -0.019867, 41.410282], [2.831577, 2.839881, 25.202072], [2.781886, 2.832007, 33.306177], [2.732195, 2.824133, 41.410282], [2.844, 2.844, 0.0], [-0.037268, -0.008056, 29.254124], [-0.086959, -0.01593, 37.358229], [-0.13665, -0.023804, 45.462334], [2.806732, 2.835944, 29.254124], [2.757041, 2.82807, 37.358229], [2.70735, 2.820196, 45.462334], [2.88972, 5.419381, 27.148887], [2.840029, 5.411507, 35.252992], [2.790338, 5.403633, 43.357097], [5.598824, 2.615672, 27.114985], [5.549133, 2.607798, 35.21909], [5.499442, 2.599924, 43.323195], [2.773434, 0.260381, 23.255257], [2.723743, 0.252507, 31.359362], [2.674052, 0.244633, 39.463467], [2.624361, 0.236759, 47.567572], [0.01464, 3.056215, 31.393264], [-0.035051, 3.048341, 39.497369], [-0.084742, 3.040467, 47.601474]]}, "structure_after_relaxing_A": {"symbols": ["O", "O", "O", "O", "O", "O", "O", "O", "O", "O", "O", "O", "O", "O", "O", "O", "O", "O", "O", "O", "O", "O", "O", "O", "O", "O", "O", "O", "O", "O", "O", "O", "O", "Sn", "Sn", "Sn", "Sn", "Sn", "Sn", "Sn", "Sn", "Sn", "Sn", "Sn", "Ba", "Ba", "Ba", "Ba", "Ba", "Ba", "Ba", "Ba", "Ba", "Ba", "Ba", "O", "O", "O", "O", "O", "O", "O", "O", "O", "O", "O", "O", "O", "O", "O", "O", "O", "O", "O", "O", "O", "O", "O", "O", "O", "O", "O", "O", "O", "O", "O", "O", "O", "O", "O", "O", "O", "O", "O", "Al", "Al", "Al", "Lu", "Lu", "Lu", "Lu", "Lu", "Lu", "Lu", "Lu", "Lu", "Lu", "Y", "Y", "Y", "Bi", "Bi", "Bi", "Y", "Y", "Y", "Y", "Bi", "Bi", "Bi"], "cell": [[5.688, 0.0, 0.0], [0.0, 5.688, 0.0], [-0.161496, -0.027741, 49.514387]], "positions": [[0.900682, 1.649847, 49.102588], [1.320671, 1.522544, 8.426444], [1.318441, 1.515729, 16.855658], [4.164671, 1.319892, 8.428862], [4.164895, 1.318986, 16.877912], [1.514391, 4.656641, 49.080646], [1.523329, 4.366544, 8.426444], [1.520735, 4.3601, 16.837887], [4.367329, 4.163892, 8.428862], [4.356945, 4.162616, 16.874463], [0.129467, 0.020106, 2.111279], [0.001804, -0.000978, 10.534566], [0.031876, -0.036082, 18.993211], [2.724733, 2.858331, 2.197436], [2.842196, 2.843022, 10.534566], [2.794423, 2.838265, 18.981117], [1.489748, 1.331687, 4.318597], [1.523329, 1.319501, 12.642689], [1.689967, 1.096947, 21.317654], [4.320837, 1.46132, 4.216279], [4.367329, 1.522153, 12.64027], [4.488129, 1.623145, 20.921922], [1.337143, 4.18083, 4.320575], [1.320671, 4.163501, 12.642689], [1.181916, 4.01564, 21.092419], [4.210599, 4.312733, 4.211999], [4.164671, 4.366153, 12.64027], [3.938148, 4.545522, 21.216719], [-0.031046, -0.004851, 6.344584], [-0.001804, -0.001369, 14.748393], [2.870503, 2.839802, 6.341429], [2.845804, 2.842631, 14.748393], [3.037999, 2.54615, 23.08196], [-0.090488, 0.019782, -0.049436], [0.0, -0.000782, 8.427653], [-0.000851, -0.007739, 16.869517], [2.844, 2.843218, 8.427653], [2.837534, 2.837951, 16.853859], [0.005482, -0.013741, 4.243839], [0.0, -0.001173, 12.64148], [-0.019498, -0.014632, 21.144745], [2.83078, 2.832858, 4.255325], [2.844, 2.842827, 12.64148], [2.845718, 2.826079, 21.075268], [2.835834, -0.024605, 2.219209], [2.844325, -0.000978, 10.534566], [2.839471, -0.00579, 18.996321], [-0.007557, 2.797428, 2.231933], [-0.000325, 2.843022, 10.534566], [-0.003969, 2.840457, 18.918478], [2.843888, -0.009433, 6.342099], [2.843675, -0.001369, 14.748393], [-0.003866, 2.833741, 6.343883], [0.000325, 2.842631, 14.748393], [0.021735, 2.901146, 23.174865], [1.135639, 1.611026, 25.017166], [0.97132, 1.599367, 32.84602], [0.92697, 1.587618, 40.929209], [4.092136, 1.019778, 25.407709], [3.972399, 1.003214, 33.759931], [3.923726, 1.004005, 41.835048], [3.88072, 1.010037, 0.168662], [1.811146, 4.754174, 24.70101], [1.591374, 4.6608, 32.852423], [1.536329, 4.647478, 40.935024], [4.740128, 4.123557, 25.534667], [4.592453, 4.064647, 33.766333], [4.527021, 4.067517, 41.855084], [4.723158, 3.908647, 0.159134], [0.720116, 0.130481, 27.096433], [0.644763, 0.18462, 35.172624], [0.605974, 0.174039, 43.218638], [2.120331, 3.286202, 27.185426], [2.055349, 3.202059, 35.313131], [1.985259, 3.211471, 43.388427], [1.068557, 1.753567, 29.882755], [1.000352, 1.734241, 38.011927], [1.01353, 1.670799, 46.140465], [3.809304, 1.045898, 28.584697], [3.744679, 0.987386, 36.797267], [3.71874, 1.019656, 44.82804], [1.769292, 4.648225, 29.880285], [1.769403, 4.668754, 37.919192], [1.714658, 4.667786, 45.986489], [4.526891, 3.998347, 28.497721], [4.513729, 3.921898, 36.704532], [4.462534, 3.925407, 44.767104], [5.30293, 5.719271, 23.211631], [4.903015, 5.473433, 31.427355], [4.869318, 5.471519, 39.543835], [4.795479, 5.456663, 47.446978], [3.514819, 2.466289, 31.284333], [3.458732, 2.45408, 39.403327], [3.391068, 2.496862, 47.459034], [0.19226, 0.017887, 25.235001], [-0.062114, -0.011993, 33.306177], [-0.108204, -0.012168, 41.379923], [2.843841, 2.855459, 25.197253], [2.781886, 2.832007, 33.306177], [2.718532, 2.825134, 41.392777], [2.87461, 2.901567, 0.026543], [-0.033323, 0.010632, 29.223432], [-0.086959, -0.01593, 37.358229], [-0.104016, -0.000985, 45.348065], [2.833664, 2.870131, 29.236122], [2.757041, 2.82807, 37.358229], [2.68541, 2.841239, 45.423056], [2.967683, 5.46267, 27.038207], [2.840029, 5.411507, 35.252992], [2.80273, 5.410564, 43.318361], [5.675351, 2.661022, 27.038851], [5.549133, 2.607798, 35.21909], [5.473739, 2.619644, 43.286807], [3.042303, 0.237403, 23.260524], [2.707812, 0.261867, 31.365519], [2.674052, 0.244633, 39.463467], [2.592675, 0.313491, 47.506625], [0.04083, 3.079937, 31.375342], [-0.035051, 3.048341, 39.497369], [-0.152922, 3.075211, 47.565522]]}}, "run_times": ["r²SCAN relaxation of a strained layer in the DFT code, 4 runs (20 atoms): 66 to 258 s each on 16 vCPUs (Intel Xeon).", "r²SCAN bands and permittivity of a strained layer in the DFT code, 2 runs (20 atoms): 209 to 246 s each on 16 vCPUs (Intel Xeon).", "r²SCAN, HSE06, dielectric-dependent hybrid and spin–orbit levels of a strained layer in the DFT code, 2 runs (20 atoms): 204 to 364 s each on 16 vCPUs (Intel Xeon).", "r²SCAN relaxation of the superlattice (120 atoms): 621 s on 16 vCPUs (Intel Xeon)."]}